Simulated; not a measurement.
{"formula": "Ba3Sr3Sb2N2", "space_group": "P6_3/mmc", "property": "point defect", "of": {"defect": "C on Sb's site", "site": ["Sb", "2a", 0, 0, 0]}, "method": {"name": "r²SCAN+rVV10 supercell at one k-point, searched from several starting structures in PBEsol, corrected for its size, and set against HSE06's band edges", "program": "VASP 6.6.1, with our DFT code for the band edges and the permittivity, and pydefect 0.10.1 for the correction", "known_error": "Twenty-four acceptors' levels were 0.26 eV from measured ones on average, and mostly too deep; formation energies were 0.5 eV off for Schottky and Frenkel pairs, nearly all in halides, and a like calculation of neutral oxygen vacancies was 0.8 eV off."}, "notes": ["Charges from +1 to −1 were calculated, in a supercell of 60 atoms whose images lie 12.6 Å apart. There, at one mean-value k-point, away from Γ, VASP relaxed twelve defect structures with PBEsol, and then, with r²SCAN+rVV10, the best at each charge that the defect held. A relaxation stops, often at its first step in the second functional, once it is predicted to gain under 4 meV more in the first or 8 meV in the second, and that gain is counted. One that runs out of steps may have up to 50 meV left. The size correction (after Kumagai and Oba) uses a static permittivity of 28 to 36 by axis. Of two sites it is on the one that is lowest at a charge of −1, by 0.03 eV in PBEsol. Its other charges were started only there, and on another site its levels may differ.", "N₂ is taken as no richer than at 1000 K and 1 bar, and all else is at 0 K.", "Each charge's spin was chosen at a k-point that splits degenerate levels, and in PBEsol unless another came close there, so a higher one may be the true one. Only the nearest neighbours are listed, so longer bonds may be left out.", "The remaining notes are on the crystal's structure and ground state.", "Without spin–orbit coupling, a narrow gap in r²SCAN+rVV10 of a compound of Sb, Te, Hg or Tl can be too wide as well as too narrow."], "structure": {"cell": {"a": 7.428, "c": 12.553}, "sites": [["Ba", "6h", 0.8277, 0.6554, 0.25], ["Sr", "6g", 0.5, 0, 0], ["Sb", "2a", 0, 0, 0], ["Sb", "2c", "1/3", "2/3", 0.25], ["N", "4f", "1/3", "2/3", 0.6147]], "relaxed_in": "r²SCAN+rVV10", "starting_structure": "a calculated one from the Materials Project"}, "values": {"host_band_gap_eV": 1.34, "stable_charges": [1, 0, -1], "transition_levels": [{"charges": "+1/0", "above_valence_band_eV": 0.43, "below_conduction_band_eV": 0.91}, {"charges": "0/-1", "above_valence_band_eV": 0.84, "below_conduction_band_eV": 0.51}], "formation_energy_with_fermi_level_at_valence_band_top_eV": {"+1": 3.06, "0": 3.49, "-1": 4.33}, "formation_energy_with_fermi_level_in_mid_gap_eV": 3.49, "growth_for_these_energies": {"favours_the_defect": "most", "chemical_potentials_from_elements_at_0_K_eV": {"C": -0.27, "Sb": -3.6}, "in_equilibrium_with": ["the phases into which the crystal would decompose, in its place", "solid Ba₃SbN from the Materials Project", "solid Sr₃SbN from the Materials Project", "solid Ba₁₃Sr₂ from Alexandria", "solid Sr₂C₃ from our own calculations", "solid Sr₂N from the Materials Project"]}, "unpaired_electrons": {"+1": 2, "0": 1, "-1": 0}, "capture_of_a_carrier": {"charge_before": -1, "captures": "hole", "zero_phonon_line_eV": 0.84, "relaxation_energy_eV": 0.31, "mean_phonon_energy_meV": 27, "huang_rhys_factor": 11.4, "classical_barrier_to_nonradiative_capture_eV": 0.23, "emission_peak_if_radiative_eV": 0.53, "emission_width_at_300_K_eV": 0.31}}, "ground_state": {"method": "r²SCAN+rVV10", "program": "our DFT code", "energy_above_hull_meV_per_atom": 12, "magnetic_order": "none"}, "notes_on_the_results": {"notes": ["Aligned by the mean electrostatic potential, HSE06's valence-band top lies 0.32 eV below r²SCAN+rVV10's, and its conduction-band bottom 0.14 eV above r²SCAN+rVV10's, whose gap is 0.88 eV with the supercell's settings. These values leave out spin–orbit coupling, which narrows the ground state's gap by 0.06 eV. Unless it is said below, a deep level stays put while those edges move, so its depth changes by that edge's shift.", "At a charge of −1, it has 3 Sr at 2.81 to 2.93 Å, 3 Ba at 2.88 to 3.38 Å and 4 N at 3.76 to 4.70 Å, where Sb had 6 Sr at 3.71 Å, 6 Ba at 3.84 Å and 6 N at 4.52 Å (of which 3 Ba are now 4.38 to 4.65 Å away, 3 Sr are now 4.46 to 4.78 Å away and 2 N are now 4.87 to 5.38 Å away), and lies 0.9 Å off the site, and 2 Sr atoms have moved 0.6 to 0.8 Å towards the defect's site. At a charge of 0, with one unpaired electron and 75% of the atoms' spin on one C, it has 3 Sr at 2.83 to 3.16 Å, 3 Ba at 2.87 to 3.54 Å and 3 N at 3.77 to 4.38 Å, where Sb had 6 Sr at 3.71 Å, 6 Ba at 3.84 Å and 6 N at 4.52 Å (of which 3 Ba are now 4.30 to 4.66 Å away, 3 Sr are now 4.45 to 4.87 Å away and 3 N are now 4.77 to 5.36 Å away), and lies 1.0 Å off the site. At a charge of +1, with two unpaired electrons and 75% of the atoms' spin on one C, it has 3 Sr at 2.76 to 3.14 Å, 4 Ba at 3.04 to 4.02 Å and 4 N at 3.66 to 4.60 Å, where Sb had 6 Sr at 3.71 Å, 6 Ba at 3.84 Å and 6 N at 4.52 Å (of which 2 Ba are now 4.10 to 4.62 Å away, 3 Sr are now 4.48 to 4.92 Å away and 2 N are now 5.04 to 5.37 Å away), and lies 0.9 Å off the site.", "These energies put the crystal 12 meV per atom above its competing phases of other formulas, which is within the functional's error, so it is taken as level with them, which narrows the chemical potentials' range or fixes them.", "At a charge of −1 the defect can capture a hole from the valence-band top, which frees 0.84 eV. The atoms then move, by 4.8 amu^½ Å in mass-weighted distance, and give 0.31 eV to phonons, so the emission peaks at 0.53 eV. Of that relaxation, 0.13 eV is the correction for the cell's size, mostly for the ions' polarisation beyond it. The motion and its forces are only those within the cell. By the forces that set off that motion, the phonons' mean energy is 27 meV, and so the Huang–Rhys factor is 11. That makes the band 0.22 eV wide at half its height in the cold, and 0.31 eV at 300 K. The two states' parabolas cross 0.23 eV up, which is the classical barrier to capture without light. Any error in HSE06's gap passes into these energies. Stiff modes rule the phonons' mean energy, so the Huang–Rhys factor is a lower bound. In our tests in GaN, this method's emission peaks were 0.15 to 0.9 eV too low."]}, "run_times": {"this_property": ["Our DFT code, r²SCAN single point, 2 runs (20 atoms): 14 s (18 k-points) and 14 s (75 k-points) on 4 vCPUs (Intel Xeon 6975P-C).", "Our DFT code, r²SCAN single point with band energies, 2 runs (20 atoms, 75 k-points): 14 s (bands at 3 k-points) and 87 s (bands at 48 k-points) on 4 vCPUs (Intel Xeon).", "Our DFT code, HSE06 single point with band energies (20 atoms, 48 k-points, bands at 2 k-points): 4.2 min on 32 vCPUs (Intel Xeon).", "Our DFT code, r²SCAN single point with band energies (20 atoms, 48 k-points, bands at 4 k-points): 29 s on 4 vCPUs (Intel Xeon).", "Our DFT code, r²SCAN DFPT Γ-point phonons, permittivity and Born charges with their ground state (20 atoms, 75 k-points, further k-points of its own for the field's response): 6.2 min on 16 vCPUs (Intel Xeon).", "pydefect, finite-size charge corrections, 15 runs: 2 to 6 s each on 4 vCPUs, summing to 42 s.", "Its runs, timed or not, include those on the perfect crystal, and any on an element, but not those behind its hull of competing phases."]}}